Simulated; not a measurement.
{"formula": "SnSe1.889Te0.111", "space_group": "P-3m1", "property": "random alloy", "of": {"alloy": "Sn(Se1-xTex)2", "x": 0.056}, "method": {"name": "r²SCAN+rVV10 on a special quasirandom cell of 81 atoms, at 0 K and without the entropy of mixing; the gap is HSE06's without spin–orbit coupling, self-consistent on one k-point, plus what a dense mesh adds in the end members, and with degenerate band edges averaged", "program": "The DFT code, and icet 4.0 for the arrangement", "known_error": "In our tests on 150 semiconductors to which it gave 1 to 4 eV, HSE06 missed the measured gap by 0.3 eV on average, and was up to about 1 eV too narrow in ionic ones."}, "notes": ["In our tests two codes' mixing energies differed by up to 1.3 meV per atom, which here would be 0.04 eV in the interaction parameter.", "The cell holds only 3 Te atoms, so it is a rough stand-in for a random alloy.", "The distances are means over each shared site's 3 nearest atoms.", "The formation energy is relative to grey Sn, trigonal Se and trigonal Te.", "Coordinates of k are in the reciprocal axes of the conventional cell."], "values": {"band_gap_eV": 1.12, "band_gap_with_spin_orbit_eV": 1.08, "gap_type": "indirect", "valence_top_at": "near k = (0.08, 0.08, 0)", "conduction_bottom_at": "near k = (0, 0.47, 0.35)", "least_direct_gap_at_the_points_calculated_eV": 1.81, "bowing_at_this_x_eV": null, "end_members_gaps_in_this_structure_eV": {"SnSe2": 1.3}, "mixing_energy_meV_per_atom": 4.1, "interaction_parameter_eV_per_shared_site": 0.117, "formation_energy_eV_per_atom": -0.423, "density_g_per_cm3": 5.84, "volume_Å3_per_atom": 26.74, "volume_above_vegards_law_percent": 0.4, "mean_nearest_neighbour_distances_Å": {"Sn–Se": 2.72, "Sn–Te": 2.89}}, "structure": {"cell": {"a": 3.842, "c": 6.276}, "sites": [["Sn", "1a", 0, 0, 0], [{"Se": 0.944, "Te": 0.056}, "2d", "1/3", "2/3", 0.2527]], "relaxed_in": "r²SCAN+rVV10", "starting_structure": "one between the relaxed SnSe2 and SnTe2, both begun in the structure of SnSe2, which is a measured one from the Crystallography Open Database"}, "ground_state": {"method": "r²SCAN+rVV10", "program": "dft", "energy_above_hull_meV_per_atom": 7}, "notes_on_the_results": {"notes": ["The gap with spin–orbit coupling is HSE06's, less the 0.04 eV that the coupling takes from r²SCAN+rVV10's gap in this cell.", "The bowing has no value, since SnTe2 has no gap in this structure.", "The structure is the supercell's average, in SnSe2's symmetry, and the atoms lie up to 0.22 Å from its sites. A learned potential took the relaxation's first steps, and DFT finished it."]}, "run_times": {"this_property": ["r²SCAN+rVV10 single point, 3 runs (3 atoms): from 3 s (196 k-points) to 8 s (216 k-points) on 4 vCPUs, summing to 15 s.", "r²SCAN+rVV10 relaxation, 2 runs (3 atoms): 6 s (144 k-points, 6 steps) and 9 s (576 k-points, 4 steps) on 4 vCPUs.", "r²SCAN+rVV10 single point with band energies, 3 runs (3 atoms, 320 k-points): from 4 s (bands at 36 k-points) to 5 s (bands at 62 k-points) on 4 vCPUs, summing to 14 s.", "r²SCAN+rVV10+SOC single point with band energies (3 atoms, 196 k-points, bands at 13 k-points): 6 s on 4 vCPUs (Intel Xeon 6975P-C).", "The learned potential PET-MAD, first guess at the structure, which DFT may not use (3 atoms): 10 s on 4 vCPUs (AMD EPYC).", "r²SCAN+rVV10 single point, 4 runs (3 atoms): from 6 s (144 k-points, spin-polarised) to 9 s (450 k-points, spin-polarised, light settings) on 4 vCPUs (Intel Xeon), summing to 28 s.", "r²SCAN+rVV10 relaxation (3 atoms, 450 k-points, 10 steps): 20 s on 4 vCPUs (Intel Xeon).", "r²SCAN+rVV10 relaxation, 2 runs: 30 s (3 atoms, 2,560 k-points, 9 steps) and 5.7 min (81 atoms, 2×2×2 k-mesh, 6 steps) on 16 vCPUs (Intel Xeon).", "r²SCAN+rVV10 single point with band energies, 2 runs (3 atoms): 4 s (27 k-points, bands at 8 k-points) and 14 s (450 k-points, bands at 258 k-points) on 4 vCPUs (Intel Xeon).", "r²SCAN+rVV10 single point with band energies (81 atoms, 1 k-point, bands at 14 k-points): 3.4 min on 16 vCPUs (Intel Xeon).", "The learned potential PET-MAD, relaxations of the shaken end members, with the choice of their supercell (81 atoms): 57 s on 4 vCPUs (AMD EPYC).", "HSE06 single point with band energies, 3 runs (3 atoms, bands at 8 k-points): from 14 s (240 k-points) to 18 s (196 k-points) on 16 vCPUs (Intel Xeon), summing to 49 s.", "icet and the learned potential PET-MAD, search for a special quasirandom structure, and its relaxation to start DFT from (81 atoms): 64 s on 4 vCPUs (AMD EPYC).", "r²SCAN+rVV10+SOC single point with band energies (3 atoms, 27 k-points, bands at 8 k-points): 7 s on 4 vCPUs (Intel Xeon).", "r²SCAN+rVV10+SOC single point with band energies (81 atoms, 1 k-point, bands at 2 k-points): 3.1 min on 16 vCPUs (Intel Xeon).", "HSE06 single point with unfolded bands (81 atoms, 1 k-point, bands at 6 k-points): 73 min on 32 vCPUs (Intel Xeon).", "Together these used 43 vCPU-hours.", "Of these, the runs added for a random alloy's supercell (methods run: r²SCAN+rVV10, a learned potential, HSE06, r²SCAN+rVV10+SOC) used 43 vCPU-hours.", "A calculation may also rest on runs that weren't added for it.", "Its runs, timed or not, include those on its pure end members."]}}